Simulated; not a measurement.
{"formula": "Na2O", "space_group": "Fm-3m", "property": "the formation energy and the cohesive energy", "method": {"name": "the RPA on formation and cohesion, starting from the crystal as relaxed in r²SCAN", "program": "VASP 6.6.1", "as_run": ["VASP calculated the energy by the RPA, with exact exchange, on r²SCAN's orbitals, for the structure that r²SCAN relaxed, and moved no atom."], "by_quantity": ["formation energy, cohesive energy: RPA"], "in_general": "Exact exchange plus correlation in the random-phase approximation (RPA), on r²SCAN's orbitals, for the relaxed crystal, its elements and most free atoms, without vibrations. It takes metals and magnets. In our tests it missed 41 measured formation enthalpies by 0.05 eV per atom on average, and r²SCAN by 0.07. Twelve light insulators' cohesive energies were 0.1 to 0.4 eV per atom below the measurements in Goldzak et al. (2022). VASP gives the exchange and correlation energies. In a second check, our DFT code repeats them for the crystal and most elements, but no free atom. Our own scripts combine and extrapolate runs with several cutoffs, k-meshes, boxes and frozen cores.", "caveats": ["In our tests the RPA bound most nonmagnetic oxides and fluorides too weakly, usually by under 0.1 eV per atom, and at worst by about 0.2.", "The error is judged from the changes with the k-mesh and from tests against a second program. The cohesive energy's error also has an allowance for the free atoms, which is largest, and partly a guess, for an open d shell. Both errors leave out the RPA's own error.", "The RPA's orbitals, r²SCAN's and not PBEsol's, were chosen here partly because they matched measured energies and volumes slightly better, in tests that may have included this crystal.", "In our tests on seven salts of Na, the RPA's formation energies on r²SCAN's orbitals were lower in VASP than in a second program, by 0.02 to 0.04 eV per atom."]}, "notes": ["VASP calculated the energy by the RPA, with exact exchange, on r²SCAN's orbitals, for the structure that r²SCAN relaxed, and moved no atom.", "The error is judged from the changes with the k-mesh and from tests against a second program. The cohesive energy's error also has an allowance for the free atoms, which is largest, and partly a guess, for an open d shell. Both errors leave out the RPA's own error. Between two forms of one formula the elements cancel, which usually leaves an error of 0.01 to 0.025 eV per atom. The calculations went as far as 125 k-points for Na₂O."], "values": {"formation_energy_by_the_RPA_in_eV_per_atom": -1.43, "cohesive_energy_by_the_RPA_in_eV_per_atom": 2.92}, "structure": {"cell": {"a": 5.498}, "sites": [["Na", "8c", 0.25, 0.25, 0.25], ["O", "4a", 0, 0, 0]], "relaxed_in": "r²SCAN", "starting_structure": "a measured one from the Crystallography Open Database"}, "notes_on_the_results": {"notes": ["Formation energy by the RPA: −1.43 ± 0.03 eV per atom, from bcc Na (space group Im-3m) and O₂ molecules, whose energies were found beforehand. Solid Na is as r²SCAN+rVV10 relaxed it.", "r²SCAN itself gives a formation energy of −1.356 eV per atom. In our tests the RPA bound most nonmagnetic oxides and fluorides too weakly, usually by under 0.1 eV per atom, and at worst by about 0.2.", "Cohesive energy by the RPA: 2.92 ± 0.05 eV per atom, from free atoms, without zero-point motion. For comparison, it gives 1.00 for bcc Na and 2.46 for O₂ molecules, in eV per atom.", "r²SCAN itself gives a cohesive energy of 3.02 eV per atom. On the same structure as the RPA, exact exchange alone gives 1.5 eV per atom."], "on_the_method": {"uncertainty_of_the_calculation": {"formation energy": "0.03 eV per atom", "cohesive energy": "0.05 eV per atom"}}}, "run_times": {"this_calculation": ["Choice of k-meshes: 2 s on 4 vCPUs (AMD EPYC).", "VASP, r²SCAN ground state, 4 runs (3 atoms): from 8 s (4×4×4 k-mesh) to 19 s (864 k-points) on 16 vCPUs (AMD EPYC), summing to 50 s.", "VASP, RPA@r²SCAN total energy with its ground state (3 atoms, 3×3×3 k-mesh, 540 eV cutoff, all bands, 360 eV response cutoff): 2.7 min on 16 vCPUs (Intel Xeon).", "VASP, RPA@r²SCAN total energy at reduced cutoffs with its ground state, 3 runs (3 atoms, 400 eV cutoff, bands to 220 eV, 150 eV response cutoff): from 25 s (3×3×3 k-mesh) to 1.7 min (5×5×5 k-mesh) on 16 vCPUs, summing to 3.1 min.", "Together these used 1.8 vCPU-hours."]}}